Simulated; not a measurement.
{"material": "GaN with Y on 8.33% of the cation sites, as a (0001) film at +3% biaxial strain", "wanted": "its permittivity, stiffness and piezoelectric constants", "series": ["GaN with 4 X on cation sites, in a cell of 48 formula units, as a film at +3% strain: the element X changes", "Wurtzites with 4 Y on cation sites, in a cell of 48 formula units, as a film at +3% strain: the host changes", "GaN with 4 Y on cation sites, in a cell of 48 formula units, as a film: the strain changes", "GaN with n Y on cation sites, in a cell of 48 formula units, as a film at +3% strain: the number n changes"], "method": "Plane-wave PAW DFT in our DFT code, at 0 K, in a neutral periodic cell of 48 formula units, Ga44Y4N48, with a smooth cutoff centred at 570 eV (510 in HSE06). Structures were searched with the learned potential PET-MAD, and relaxed on the forces of r²SCAN+rVV10. The cations are in one fixed quasi-random arrangement. The film is a bulk cell with no surfaces, whose plane is held at this strain from the same composition's stress-free wurtzite phase (positive is tensile). Its height is free. Values in r²SCAN, PBEsol and LDA are each relaxed again in that functional, on its own lattice. Gaps are between the last filled and the first empty level on four k-points that include Γ, after a search for lower electronic states, and HSE06's are on the r²SCAN+rVV10 structures. Optical permittivities and Born charges are by perturbation theory, on k-points that our DFT code refines. The ions' harmonic response, the stiffness and the Berry phases are by finite differences on a shifted 2×2×2 k-mesh.", "definitions": "Permittivities are relative and at fixed strain, stiffnesses are at fixed field, and piezoelectric constants are the proper ones. All are those of one domain, with no part from moving walls, hopping defects or a change of phase. Axis 3 is c, from a cation to the anion that it bonds along c, and the tensors are averaged about it. d33f = e33/C33 and e31f = e31 − e33·C13/C33 are a clamped film's, kt² = e33²/(e33² + ε₀·ε33·C33), and the sound speed is the longitudinal one at open circuit. Stiffnesses are the slopes of the stress in the strained state, and C13 is that of σ3. The effective polar frequency is that at which one vibration with all the Born charges' strength would give the ions' part of the permittivity. The shifts are means along axis 3, for a field or a strain along it, and linearity is tested only there. Coordinations are Hoppe's effective ones.", "known_errors": ["Mean errors of r²SCAN+rVV10 against measurements at room temperature, with marks that were set beforehand: undoped wurtzites' stiffness, 5% on 15 values (mark 10%); undoped wurtzites' piezoelectric constants, 17% on 6 values (mark 20%); undoped wurtzites' static permittivity, 8% on 5 values (mark 15%); d33 in wurtzite alloys other than AlScN, 57% on 4 values (mark 30%), which misses; their gain in d33, 37% on 6 changes with doping (mark 50%); wurtzites' optical permittivity, 12% on 11 values (mark 10%) and 37% on 5 changes with doping (mark 50%), which misses.", "For GaN alone, the sizes were off by these amounts: static permittivity +0 to +1% (2 values); stiffness −2 to +5% (5 values); optical permittivity +1% (1 value).", "Most alloys' measured values are films' or resonators', and laboratories differ by up to about half, so that error may not all be the method's. Strained films, GaN's piezoelectric constants and hosts other than AlN, GaN and ZnO weren't checked against measurements.", "Against denser k-meshes, in three alloys, the semilocal permittivities, stiffnesses and e33 moved by 0.2% at most, and the shears' e by under 2%.", "In 8 polar cells VASP, along our DFT code's patterns of shifts, differed on average by 12.6% in the ions' part of ε33, 1.2% in e33 and 0.3% in C33.", "In 12 nitride alloys, the standard deviation between two or three quasi-random arrangements was 0 to 8% in e33, 1 to 12% in d33f and 0 to 5% in ε33."], "phases": {"wurtzite": {"static_permittivity_33": {"r²SCAN+rVV10": 12.24, "r²SCAN": 12.31, "PBEsol": 13.11, "LDA": 12.58}, "static_permittivity_11": {"r²SCAN+rVV10": 11.18, "r²SCAN": 11.3, "PBEsol": 11.81, "LDA": 11.34}, "optical_permittivity_33": {"r²SCAN+rVV10": 5.8, "r²SCAN": 5.79, "PBEsol": 6.38, "LDA": 6.14}, "optical_permittivity_11": {"r²SCAN+rVV10": 5.85, "r²SCAN": 5.84, "PBEsol": 6.38, "LDA": 6.18}, "e33_C_per_m2": {"r²SCAN+rVV10": 1.53, "r²SCAN": 1.47, "PBEsol": 1.54, "LDA": 1.6}, "e31_C_per_m2": {"r²SCAN+rVV10": -0.24, "r²SCAN": -0.2, "PBEsol": -0.23, "LDA": -0.27}, "e15_C_per_m2": {"r²SCAN+rVV10": -0.14, "r²SCAN": -0.11, "PBEsol": -0.13, "LDA": -0.17}, "d33f_pm_per_V": {"r²SCAN+rVV10": 5.29, "r²SCAN": 5.12, "PBEsol": 5.69, "LDA": 5.53}, "e31f_C_per_m2": {"r²SCAN+rVV10": -0.73, "r²SCAN": -0.66, "PBEsol": -0.74, "LDA": -0.8}, "thickness_coupling_kt2_percent": {"r²SCAN+rVV10": 7.0, "r²SCAN": 6.5, "PBEsol": 7.0, "LDA": 7.4}, "C33_GPa": {"r²SCAN+rVV10": 289, "r²SCAN": 287, "PBEsol": 271, "LDA": 290}, "C11_GPa": {"r²SCAN+rVV10": 278, "r²SCAN": 275, "PBEsol": 263, "LDA": 281}, "C12_GPa": {"r²SCAN+rVV10": 98, "r²SCAN": 94, "PBEsol": 91, "LDA": 100}, "C13_GPa": {"r²SCAN+rVV10": 93, "r²SCAN": 90, "PBEsol": 89, "LDA": 96}, "C44_GPa": {"r²SCAN+rVV10": 93, "r²SCAN": 94, "PBEsol": 88, "LDA": 92}, "sound_speed_along_c_km_per_s": {"r²SCAN+rVV10": 7.34, "r²SCAN": 7.31, "PBEsol": 7.11, "LDA": 7.28}, "gap_eV": {"r²SCAN+rVV10": 1.91, "r²SCAN": 1.91, "PBEsol": 1.48, "LDA": 1.7, "HSE06": 2.76}, "lattice_constants_A": {"r²SCAN+rVV10": [3.329, 5.111], "r²SCAN": [3.336, 5.124], "PBEsol": [3.333, 5.118], "LDA": [3.302, 5.071]}, "what_explains_them_in_r²SCAN+rVV10": {"c_over_a": 1.535, "mean_u": 0.3883, "least_and_most_buckling_of_a_column_A": [0.41, 0.61], "volume_per_cation_site_A3": 24.52, "density_g_per_cm3": 5.779, "by_element": {"Ga": {"coordination": 4.0, "bond_A": 1.98, "bader_charge_e": 1.64, "born_charge_11_33_e": [2.7, 2.79], "shift_against_N_pm_per_MV_per_cm": 0.27, "shift_against_N_pm_per_percent_of_strain": 1.01}, "Y": {"coordination": 4.1, "bond_A": 2.24, "bader_charge_e": 2.02, "born_charge_11_33_e": [3.14, 3.61], "shift_against_N_pm_per_MV_per_cm": 0.57, "shift_against_N_pm_per_percent_of_strain": 2.93}, "N": {"coordination": 3.9, "bond_A": 1.989, "bader_charge_e": -1.67, "born_charge_11_33_e": [-2.74, -2.86]}}, "mean_stress_in_the_plane_GPa": 10.5, "effective_polar_frequency_11_33_per_cm": [491, 467], "ions'_part_of_the_permittivity_33": {"linear": 6.45, "between fields of ±1 MV/cm": 6.45}, "with_the_ions_clamped": {"e33_C_per_m2": -0.73, "C33_GPa": 386}, "ions'_part_of_e33_C_per_m2": {"linear": 2.26, "between strains of ±0.5%": 2.26}}, "second_code": {"method": "VASP 6.6.1, in r²SCAN+rVV10 at 600 eV on a shifted 2×2×2 k-mesh, from its own forces, stresses and Berry phases at our DFT code's structure, with the ions free only along our DFT code's patterns of shifts", "ions'_part_of_the_permittivity_33": {"our DFT code": 6.45, "VASP": 6.31}, "e33_C_per_m2": {"our DFT code": 1.53, "VASP": 1.52}, "C33_GPa": {"our DFT code": 289, "VASP": 292}}}}, "changes": {"from": "GaN with Y on 8.33% of the cation sites, as a (0001) film at 0% biaxial strain", "the wurtzite phase's static permittivity along c": {"r²SCAN+rVV10": 0.67, "r²SCAN": 0.64, "PBEsol": 0.85, "LDA": 0.8, "methods_agree_on_the_sign": "yes"}, "the wurtzite phase's e33, in C/m²": {"r²SCAN+rVV10": 0.4, "r²SCAN": 0.41, "PBEsol": 0.44, "LDA": 0.42, "methods_agree_on_the_sign": "yes"}, "the wurtzite phase's d33 with its plane clamped, in pm/V": {"r²SCAN+rVV10": 1.9, "r²SCAN": 1.89, "PBEsol": 2.18, "LDA": 2.01, "methods_agree_on_the_sign": "yes"}, "the wurtzite phase's thickness coupling kt², in %": {"r²SCAN+rVV10": 3.4, "r²SCAN": 3.3, "PBEsol": 3.6, "LDA": 3.6, "methods_agree_on_the_sign": "yes"}, "the wurtzite phase's C33, in GPa": {"r²SCAN+rVV10": -44, "r²SCAN": -42, "PBEsol": -42, "LDA": -44, "methods_agree_on_the_sign": "yes"}}, "r²SCAN+rVV10_structure_of_the_wurtzite_phase": {"cell_A": [[9.986, 0.0, 0.0], [0.0, 11.53, 0.0], [0.0, 0.0, 10.222]], "fractional_positions": {"Ga": "0.9995 0.0024 0.0002; 0.1652 0.2504 0.9987; 0.0011 0.1663 0.2518; 0.1551 0.4135 0.2474; 0.9933 0.9995 0.5022; 0.1598 0.2522 0.5023; 0.9998 0.1674 0.7504; 0.1636 0.4199 0.7532; 0.9985 0.5005 0.0005; 0.1646 0.7496 0.9998; 0.0031 0.6677 0.2520; 0.1568 0.9152 0.2473; 0.9928 0.4977 0.5020; 0.1578 0.7544 0.5026; 0.0002 0.6659 0.7500; 0.1638 0.9169 0.7556; 0.3320 0.0005 0.0055; 0.5002 0.2472 0.0038; 0.3297 0.1738 0.2486; 0.5088 0.4057 0.2537; 0.5067 0.2434 0.4988; 0.3314 0.1596 0.7537; 0.3322 0.5009 0.0109; 0.4936 0.7539 0.9953; 0.3282 0.6823 0.2496; 0.5037 0.9198 0.2476; 0.5074 0.7536 0.5059; 0.3270 0.6694 0.7513; 0.5001 0.9173 0.7538; 0.6686 0.0002 0.0001; 0.8345 0.2483 0.0008; 0.6703 0.1631 0.2505; 0.8360 0.4091 0.2516; 0.6749 0.9972 0.5011; 0.8336 0.2484 0.5012; 0.6690 0.1590 0.7509; 0.8394 0.4164 0.7521; 0.6680 0.4920 0.0012; 0.8416 0.7545 0.9988; 0.8393 0.9207 0.2512; 0.6793 0.5008 0.5037; 0.8341 0.7502 0.5040; 0.6731 0.6702 0.7556; 0.8361 0.9173 0.7514", "Y": "0.3321 0.9991 0.4850; 0.4998 0.4138 0.7396; 0.3272 0.5052 0.4716; 0.6670 0.6674 0.2350", "N": "0.0000 0.0049 0.1906; 0.1635 0.2508 0.1892; 0.9982 0.1637 0.4443; 0.1397 0.4078 0.4358; 0.0001 0.0018 0.6946; 0.1672 0.2508 0.6956; 0.0001 0.1671 0.9417; 0.1665 0.4178 0.9474; 0.9955 0.5016 0.1912; 0.1625 0.7508 0.1900; 0.9979 0.6630 0.4447; 0.1410 0.9103 0.4362; 0.0000 0.4997 0.6943; 0.1624 0.7536 0.6949; 0.0008 0.6656 0.9411; 0.1654 0.9169 0.9481; 0.3299 0.0032 0.2037; 0.5014 0.2436 0.1947; 0.3308 0.1895 0.4373; 0.5225 0.4082 0.4510; 0.3299 0.9950 0.7041; 0.5004 0.2246 0.6884; 0.3323 0.1663 0.9467; 0.4961 0.4152 0.9581; 0.3333 0.5017 0.2105; 0.4812 0.7632 0.1830; 0.3326 0.6975 0.4394; 0.5243 0.9103 0.4372; 0.3147 0.5103 0.6910; 0.5008 0.7498 0.6996; 0.3306 0.6661 0.9445; 0.5000 0.9201 0.9450; 0.6704 0.9994 0.1908; 0.8362 0.2455 0.1929; 0.6717 0.1615 0.4418; 0.8343 0.4130 0.4429; 0.6699 0.9952 0.6939; 0.8324 0.2493 0.6935; 0.6676 0.1663 0.9434; 0.8353 0.4138 0.9432; 0.6703 0.4783 0.1903; 0.8549 0.7619 0.1881; 0.6691 0.6653 0.4538; 0.8347 0.9147 0.4432; 0.6880 0.5098 0.6948; 0.8370 0.7530 0.6965; 0.6680 0.6668 0.9542; 0.8348 0.9188 0.9421"}}, "run_times": ["one phase's search with PET-MAD, and its r²SCAN+rVV10 relaxations in our DFT code (96 atoms): 141 s on 4 vCPUs (AMD EPYC).", "one phase's search with PET-MAD, and its r²SCAN+rVV10 relaxations in our DFT code (96 atoms): 112 s on 8 vCPUs (AMD EPYC).", "one phase's r²SCAN+rVV10 relaxations in our DFT code as a clamped film, with starts and steps from PET-MAD (96 atoms): 197 s on 8 vCPUs (Intel Xeon).", "r²SCAN+rVV10 relaxations and responses to fields and strains, for 1 phase, in our DFT code (96 atoms): 126 s on one H100.", "the phases relaxed again in r²SCAN, in our DFT code, with steps from PET-MAD (96 atoms): 76 s on 8 vCPUs (AMD EPYC).", "r²SCAN relaxations and responses to fields and strains, for 1 phase, in our DFT code (96 atoms): 84 s on one H100.", "the phases relaxed again in PBEsol, in our DFT code, with steps from PET-MAD (96 atoms): 53 s on 8 vCPUs (AMD EPYC).", "PBEsol relaxations and responses to fields and strains, for 1 phase, in our DFT code (96 atoms): 72 s on one H100.", "the phases relaxed again in LDA, in our DFT code, with steps from PET-MAD (96 atoms): 94 s on 8 vCPUs (Intel Xeon).", "LDA relaxations and responses to fields and strains, for 1 phase, in our DFT code (96 atoms): 66 s on one H100.", "HSE06 single points in our DFT code, with a search for lower electronic states (96 atoms): 276 s on 16 vCPUs (Intel Xeon)."]}